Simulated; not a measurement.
{"formula": "BN", "space_group": "P6_3/mmc", "property": "a dopant's or impurity's charge states, levels and formation energy", "of": {"defect": "interstitial Mo"}, "series": ["Guests between the atoms in BN (P6_3/mmc)", "Mo between the atoms in different crystals"], "results": {"r²SCAN+rVV10": {"method": {"name": "r²SCAN+rVV10 supercell at one k-point, searched from several starting structures in PBEsol, corrected for its size, and set against HSE06's band edges, with the energies of the states that are stable or nearly so from a larger supercell of 200 atoms", "program": "VASP 6.6.1 for the supercells and the alignment of the band edges, and our DFT code for the host's permittivities, gap in HSE06 and competing phases, with our own scripts for the search, the relaxations and the size correction", "known_error": "As it's run here, against 10 measured levels of interstitials (all in Si or Ge), this method was 0.08 eV off on average, or 7% of the gap (18% at worst), where guessing mid-gap is 27% off. Any that it didn't find in the gap (2) count as at its edge. That passed our mark. As it's run here, against 33 measured levels of 4d and 5d metals on a site (21 in Si or Ge), this method was 0.18 eV off on average, or 14% of the gap (35% at worst), and mostly too high, where guessing mid-gap is 26% off. Any that it didn't find in the gap (5) count as at its edge. That passed our mark. The tests of the method as it's run here weren't blind: the calculation, and our rules for which values count, were refined after results on those cases had been seen, though nothing was fitted to them. Formation energies were checked only for 8 interstitial 3d metals in Si, and were 0.43 eV (16%) from measured ones on average, and mostly too low.", "formation_energies": "They are VASP's, all lowered by 0.08 eV, which is our DFT code's difference from it on single points at a charge of 0, each with its own elements. That is because VASP's PAW files here are lighter."}, "values": {"host_band_gap_in_HSE06_eV": 5.51, "stable_charges": [2, 1, 0, -2], "transition_levels": [{"charges": "+2/+1", "above_valence_band_eV": 1.13, "below_conduction_band_eV": 4.38}, {"charges": "+1/0", "above_valence_band_eV": 2.71, "below_conduction_band_eV": 2.8}, {"charges": "0/-2", "above_valence_band_eV": 5.38, "below_conduction_band_eV": 0.13}], "formation_energy_with_fermi_level_at_valence_band_top_eV": {"+3": 1.23, "+2": 1.17, "+1": 2.3, "0": 5.01, "-1": 10.51, "-2": 15.78}, "formation_energy_with_fermi_level_in_mid_gap_eV": 5.01, "growth_for_these_energies": {"favours_the_defect": "most", "chemical_potentials_from_elements_at_0_K_eV": {"Mo": 0.0}, "in_equilibrium_with": ["elemental Mo"]}, "unpaired_electrons": {"+2": 2, "+1": 1, "0": 0, "-2": 0}, "capture_of_a_carrier": {"charge_before": 1, "captures": "electron", "zero_phonon_line_eV": 2.8, "relaxation_energy_eV": 0.28, "mean_phonon_energy_meV": 129, "huang_rhys_factor": 2.2, "classical_barrier_to_nonradiative_capture_eV": 5.66, "emission_peak_if_radiative_eV": 2.52, "emission_width_at_300_K_eV": 0.45}}, "bader_charges": {"method": "Bader's partition of r²SCAN+rVV10's density in our DFT code, on VASP's structures and spins, in units of e. They are usually much smaller than formal charges.", "by_the_cell's_charge": {"+2": {"guest": 1.33, "nearest_neighbours": [{"element": "B", "count": 6, "mean_charge": 2.26, "in_the_perfect_crystal": 2.31}, {"element": "N", "count": 6, "mean_charge": -2.25, "in_the_perfect_crystal": -2.31}]}, "+1": {"guest": 1.05, "nearest_neighbours": [{"element": "B", "count": 6, "mean_charge": 2.23, "in_the_perfect_crystal": 2.31}, {"element": "N", "count": 6, "mean_charge": -2.28, "in_the_perfect_crystal": -2.31}]}, "0": {"guest": 0.66, "nearest_neighbours": [{"element": "B", "count": 6, "mean_charge": 2.2, "in_the_perfect_crystal": 2.31}, {"element": "N", "count": 6, "mean_charge": -2.3, "in_the_perfect_crystal": -2.31}]}, "−2": {"guest": 0.43, "nearest_neighbours": [{"element": "B", "count": 6, "mean_charge": 2.02, "in_the_perfect_crystal": 2.31}, {"element": "N", "count": 5, "mean_charge": -2.31, "in_the_perfect_crystal": -2.31}]}}}, "second_code": {"method": "Our DFT code repeated the stable states in r²SCAN+rVV10 as single points on VASP's structures and spins, with its own PAW files and its own energies of the elements. It then searched each for a lower electronic state, with the spin free and the atoms held. The structures, the band edges, any change in a larger supercell and any hydrogen-like estimate are taken from the first calculation, so those aren't checked.", "levels_above_valence_band": {"(+2/+1)": {"VASP_eV": 1.13, "dft_eV": 1.13, "difference_as_percent_of_the_gap": 0.0}, "(+1/0)": {"VASP_eV": 2.71, "dft_eV": 2.73, "difference_as_percent_of_the_gap": 0.4}, "(0/−2)": {"VASP_eV": 5.38, "dft_eV": 5.38, "difference_as_percent_of_the_gap": 0.0}}, "formation_energy_from_the_elements_in_mid_gap": {"VASP_eV": 5.09, "dft_eV": 5.01, "difference_as_percent": -1.6}, "search_by_charge": {"+2": "It found no state more than 0.05 eV lower.", "+1": "It found no state more than 0.05 eV lower.", "0": "It found no state more than 0.05 eV lower.", "−2": "It found no state more than 0.05 eV lower."}}, "g0w0": {"method": "Our DFT code ran G₀W₀ from r²SCAN, without spin–orbit coupling, on the host's own cell, with a k-mesh of 6×6×2, and on the defect's closed shells, with the supercell's 96 sites and one k-point. A closed shell's quasiparticle gives the level with the atoms held, and our own code corrects that for the cell's size, taking its charge as a point. VASP's energy of the relaxation that follows is added where an electron leaves, and subtracted where one arrives. A level that takes several electrons at once is the mean of its steps. These levels weren't converged in the cell's size or checked against measurements, and a d or f level can depend strongly on the functional from which G₀W₀ starts.", "host's_gap_eV": 6.34, "levels": {"(+1/0)": {"r²SCAN+rVV10's_level_as_percent_of_HSE06's_gap": 49, "G₀W₀'s_level_above_its_valence_band_eV": 3.1, "as_percent_of_its_gap": 49, "steps": [{"from_charge": 0, "to_charge": 1, "G₀W₀'s_level_with_the_atoms_held_eV": 2.81, "r²SCAN+rVV10's_relaxation_energy_eV": 0.31, "change_in_a_larger_supercell_eV": -0.02}]}, "(0/−2)": {"r²SCAN+rVV10's_level_as_percent_of_HSE06's_gap": 98, "G₀W₀'s_level_above_its_valence_band_eV": 5.87, "as_percent_of_its_gap": 93, "steps": [{"from_charge": 0, "to_charge": -1, "G₀W₀'s_level_with_the_atoms_held_eV": 6.49, "r²SCAN+rVV10's_relaxation_energy_eV": 0.45, "change_in_a_larger_supercell_eV": -0.05}, {"from_charge": -2, "to_charge": -1, "G₀W₀'s_level_with_the_atoms_held_eV": 4.96, "r²SCAN+rVV10's_relaxation_energy_eV": 0.84, "change_in_a_larger_supercell_eV": -0.05}]}}}}, "HSE06": {"method": {"name": "HSE06 supercell at one k-point, with the atoms relaxed from where r²SCAN+rVV10 left them after a search in PBEsol, and corrected for its size, with r²SCAN+rVV10's changes of energy in a larger supercell of 200 atoms", "program": "Our DFT code, after the semilocal runs in VASP 6.6.1, with our own scripts for the search, the relaxations and the size correction", "known_error": "As it's run here, against 9 measured levels of interstitials (all in Si or Ge), this method was 0.13 eV off on average, or 12% of the gap (28% at worst), where guessing mid-gap is 26% off. Any that it didn't find in the gap (2) count as at its edge. That missed our pass mark, since it lacked over a fifth of the levels. It gave no value for 1 more. As it's run here, against 33 measured levels of 4d and 5d metals on a site (21 in Si or Ge), this method was 0.12 eV off on average, or 10% of the gap (32% at worst), and mostly too high, where guessing mid-gap is 26% off. Any that it didn't find in the gap (6) count as at its edge. That passed our mark. The tests of the method as it's run here weren't blind: the calculation, and our rules for which values count, were refined after results on those cases had been seen, though nothing was fitted to them."}, "values": {"host_band_gap_eV": 5.51, "stable_charges": [2, 1, 0, -2], "transition_levels": [{"charges": "+2/+1", "above_valence_band_eV": 1.07, "below_conduction_band_eV": 4.45}, {"charges": "+1/0", "above_valence_band_eV": 2.74, "below_conduction_band_eV": 2.77}, {"charges": "0/-2", "above_valence_band_eV": 5.49, "below_conduction_band_eV": 0.02}], "capture_of_a_carrier": {"charge_before": 1, "captures": "electron", "zero_phonon_line_eV": 2.77, "relaxation_energy_eV": 0.3, "mean_phonon_energy_meV": 132, "huang_rhys_factor": 2.3, "classical_barrier_to_nonradiative_capture_eV": 5.07, "emission_peak_if_radiative_eV": 2.47, "emission_width_at_300_K_eV": 0.47}}}, "DD-RSH-CAM": {"method": {"name": "DD-RSH-CAM supercell at one k-point, with the atoms relaxed from where r²SCAN+rVV10 left them after a search in PBEsol, and corrected for its size, with r²SCAN+rVV10's changes of energy in a larger supercell of 200 atoms", "program": "Our DFT code, after the semilocal runs in VASP 6.6.1, with our own scripts for the search, the relaxations and the size correction", "known_error": "As it's run here, against 9 measured levels of interstitials (all in Si or Ge), this method was 0.23 eV off on average, or 20% of the gap (54% at worst), and mostly too high, where guessing mid-gap is 26% off. Any that it didn't find in the gap (2) count as at its edge. That missed our pass mark, since it lacked over a fifth of the levels. It gave no value for 1 more. As it's run here, against 31 measured levels of 4d and 5d metals on a site (21 in Si or Ge), this method was 0.17 eV off on average, or 13% of the gap (32% at worst), and mostly too high, where guessing mid-gap is 25% off. Any that it didn't find in the gap (6) count as at its edge. That passed our mark. It gave no value for 2 more. The tests of the method as it's run here weren't blind: the calculation, and our rules for which values count, were refined after results on those cases had been seen, though nothing was fitted to them."}, "values": {"host_band_gap_eV": 6.73, "stable_charges": [3, 2, 1, 0, -2], "transition_levels": [{"charges": "+3/+2", "above_valence_band_eV": 0.49, "below_conduction_band_eV": 6.24}, {"charges": "+2/+1", "above_valence_band_eV": 1.85, "below_conduction_band_eV": 4.88}, {"charges": "+1/0", "above_valence_band_eV": 3.51, "below_conduction_band_eV": 3.22}, {"charges": "0/-2", "above_valence_band_eV": 6.41, "below_conduction_band_eV": 0.32}], "capture_of_a_carrier": {"charge_before": 0, "captures": "hole", "zero_phonon_line_eV": 3.51, "relaxation_energy_eV": 0.31, "mean_phonon_energy_meV": 139, "huang_rhys_factor": 2.2, "classical_barrier_to_nonradiative_capture_eV": 8.23, "emission_peak_if_radiative_eV": 3.2, "emission_width_at_300_K_eV": 0.49}}}}, "agreement": "The functionals r²SCAN+rVV10, HSE06 and DD-RSH-CAM agree that this defect can turn positive (a donor level) or negative (an acceptor level), but not on its charges: in r²SCAN+rVV10 and HSE06 it is stable at a charge of +2, +1, 0 and −2; in DD-RSH-CAM at +3, +2, +1, 0 and −2. A level counts here however deep it is, and needn't dope the crystal. Of the levels that can be compared, (+2/+1) differs most: r²SCAN+rVV10, HSE06 and DD-RSH-CAM put it 21%, 19% and 27% of the way up their gaps, and differ by 8% of the gap. These results aren't independent: the hybrids start from r²SCAN+rVV10's structures and spins, or from each other's, and try no other charge, and r²SCAN+rVV10 takes HSE06's band edges.", "formation_energy_from_the_elements_in_mid_gap": {"about": "The guest comes from its element at 0 K, and any atom that it replaces returns to its own, so no compound limits their chemical potentials. The Fermi level is in the middle of HSE06's gap, and each method has its own lowest charge there. The elements have r²SCAN's structures and magnetic orders in each method, but for weak moments and moves worth under 0.05 eV, and any change that r²SCAN found in a larger supercell is added in each. Unless it's noted otherwise, the r²SCAN and rev-vdW-DF2 values are VASP's, shifted by our DFT code's difference from it on single points in r²SCAN. The HSE06 value comes from the same code and supercells as its levels, with no dispersion forces. The rev-vdW-DF2 value comes from single points in VASP on r²SCAN's structures and spins, at each charge within 0.5 eV of the lowest in r²SCAN. HSE06's and rev-vdW-DF2's formation energies haven't been checked against measurements. HSE06's value rests on elemental Mo, and a hybrid is poorly suited to a metal with partly filled d bands.", "r²SCAN+rVV10": {"program": "VASP, shifted towards our DFT code", "charge": 0, "energy_eV": 5.01}, "HSE06": {"program": "our DFT code", "charge": 0, "energy_eV": 4.85, "by_charge_with_fermi_level_at_valence_band_top_eV": {"+2": 1.05, "+1": 2.11, "0": 4.85, "−2": 15.84}}, "rev-vdW-DF2": {"program": "VASP, shifted towards our DFT code", "charge": 0, "energy_eV": 4.76}, "agreement": {"on_the_sign": "they agree", "spread_eV": 0.25, "spread_as_percent_of_the_mean_size": 5}}, "explaining_quantities": {"about": "These are for the first supercell, and the charges that came out stable, except those whose energy is only an estimate. Each functional relaxes from the last one's structure, and stops once it's predicted to gain under 8 meV more (16 in r²SCAN, after its first step), so distances may be a few hundredths of an Å off its own minimum, or still the last one's. One k-point can split bonds that should be equal, by as much as 6% for a soft centre in a narrow gap, and so a splitting of that size doesn't show a real distortion. A guest's move off its site may be false too. Orbitals are Kohn–Sham ones at the supercell's one k-point, which misses the band edges, and count from that functional's own valence-band top with no correction for the cell's charge, so they aren't transition levels. The nearest atoms needn't all be bonded.", "host_band_edges_on_r²SCAN+rVV10's_structure_with_the_mean_potentials_aligned": {"r²SCAN+rVV10": {"valence_band_top_eV": 0.0, "conduction_band_bottom_eV": 4.76}, "HSE06": {"valence_band_top_eV": -0.55, "conduction_band_bottom_eV": 4.96}}, "host_static_permittivity_in_r²SCAN_principal_values": [3.2, 6.3, 6.3], "r²SCAN+rVV10": {"moments_and_shares": "within VASP's atomic spheres", "by_charge": {"+2": {"nearest_atoms_Å": {"N": [2.29, 2.29, 2.29, 2.3, 2.31, 2.32], "B": [2.39, 2.39, 2.39, 2.39, 2.44, 2.45]}, "largest_move_of_a_host_atom_Å": 0.3, "the_cell's_moment_μB": 2, "moment_on_the_guest_μB": 1.68, "highest_filled_orbital": {"eV": 0.92, "percent_on_the_guest": 77}, "lowest_empty_orbital": {"eV": 1.82, "percent_on_the_guest": 76}}, "+1": {"nearest_atoms_Å": {"N": [2.28, 2.29, 2.29, 2.29, 2.29, 2.29], "B": [2.33, 2.33, 2.33, 2.33, 2.33, 2.33]}, "largest_move_of_a_host_atom_Å": 0.17, "the_cell's_moment_μB": 1, "moment_on_the_guest_μB": 0.92, "highest_filled_orbital": {"eV": 1.42, "percent_on_the_guest": 72}, "lowest_empty_orbital": {"eV": 2.55, "percent_on_the_guest": 91}}, "0": {"nearest_atoms_Å": {"B": [2.32, 2.32, 2.32, 2.32, 2.32, 2.32], "N": [2.33, 2.33, 2.34, 2.34, 2.34, 2.34]}, "largest_move_of_a_host_atom_Å": 0.2, "the_cell's_moment_μB": 0, "highest_filled_orbital": {"eV": 2.49, "percent_on_the_guest": 90}, "lowest_empty_orbital": {"eV": 4.98, "percent_on_the_guest": 56}}, "-2": {"nearest_atoms_Å": {"B": [2.23, 2.26, 2.27, 2.3, 2.31, 2.32], "N": [2.31, 2.31, 2.32, 2.32, 2.36]}, "largest_move_of_a_host_atom_Å": 1.03, "the_cell's_moment_μB": 0, "highest_filled_orbital": {"eV": 3.11, "percent_on_the_guest": 84}, "lowest_empty_orbital": {"eV": 5.12, "percent_on_the_guest": 8}}}}, "HSE06": {"moments_and_shares": "Hirshfeld's and Voronoi's, in our DFT code", "by_charge": {"+2": {"nearest_atoms_Å": {"N": [2.25, 2.26, 2.26, 2.27, 2.28, 2.29], "B": [2.36, 2.36, 2.37, 2.37, 2.41, 2.42]}, "largest_move_of_a_host_atom_Å": 0.26, "the_cell's_moment_μB": 2, "moment_on_the_guest_μB": 1.58, "highest_filled_orbital": {"eV": 0.83, "percent_on_the_guest": 57}, "lowest_empty_orbital": {"eV": 2.75, "percent_on_the_guest": 52}}, "+1": {"nearest_atoms_Å": {"N": [2.26, 2.26, 2.27, 2.27, 2.27, 2.27], "B": [2.3, 2.31, 2.31, 2.31, 2.32, 2.32]}, "largest_move_of_a_host_atom_Å": 0.15, "the_cell's_moment_μB": 1, "moment_on_the_guest_μB": 0.83, "highest_filled_orbital": {"eV": 1.46, "percent_on_the_guest": 52}, "lowest_empty_orbital": {"eV": 3.67, "percent_on_the_guest": 61}}, "0": {"nearest_atoms_Å": {"B": [2.29, 2.29, 2.29, 2.29, 2.29, 2.29], "N": [2.29, 2.29, 2.29, 2.29, 2.3, 2.3]}, "largest_move_of_a_host_atom_Å": 0.15, "the_cell's_moment_μB": 0, "highest_filled_orbital": {"eV": 2.56, "percent_on_the_guest": 66}, "lowest_empty_orbital": {"eV": 5.87, "percent_on_the_guest": 5}}, "-2": {"nearest_atoms_Å": {"B": [2.21, 2.26, 2.27, 2.27, 2.27, 2.31], "N": [2.3, 2.3, 2.31, 2.31, 2.33]}, "largest_move_of_a_host_atom_Å": 1.02, "the_cell's_moment_μB": 0, "highest_filled_orbital": {"eV": 3.18, "percent_on_the_guest": 61}, "lowest_empty_orbital": {"eV": 5.91, "percent_on_the_guest": 2}}}}, "DD-RSH-CAM": {"moments_and_shares": "Hirshfeld's and Voronoi's, in our DFT code", "by_charge": {"+3": {"nearest_atoms_Å": {"N": [2.24, 2.24, 2.25, 2.25, 2.25, 2.25], "B": [2.42, 2.42, 2.42, 2.42, 2.43, 2.43]}, "largest_move_of_a_host_atom_Å": 0.28, "the_cell's_moment_μB": 3, "moment_on_the_guest_μB": 2.48, "highest_filled_orbital": {"eV": -0.25, "percent_on_the_guest": 0}, "lowest_empty_orbital": {"eV": 3.32, "percent_on_the_guest": 56}}, "+2": {"nearest_atoms_Å": {"N": [2.25, 2.26, 2.26, 2.26, 2.27, 2.29], "B": [2.36, 2.37, 2.37, 2.37, 2.4, 2.42]}, "largest_move_of_a_host_atom_Å": 0.26, "the_cell's_moment_μB": 2, "moment_on_the_guest_μB": 1.62, "highest_filled_orbital": {"eV": 0.89, "percent_on_the_guest": 59}, "lowest_empty_orbital": {"eV": 4.12, "percent_on_the_guest": 49}}, "+1": {"nearest_atoms_Å": {"N": [2.27, 2.27, 2.28, 2.28, 2.28, 2.28], "B": [2.31, 2.32, 2.32, 2.32, 2.32, 2.32]}, "largest_move_of_a_host_atom_Å": 0.16, "the_cell's_moment_μB": 1, "moment_on_the_guest_μB": 0.86, "highest_filled_orbital": {"eV": 1.58, "percent_on_the_guest": 54}, "lowest_empty_orbital": {"eV": 5.07, "percent_on_the_guest": 58}}, "0": {"nearest_atoms_Å": {"B": [2.28, 2.29, 2.29, 2.29, 2.29, 2.29], "N": [2.29, 2.29, 2.29, 2.29, 2.29, 2.29]}, "largest_move_of_a_host_atom_Å": 0.15, "the_cell's_moment_μB": 0, "highest_filled_orbital": {"eV": 2.6, "percent_on_the_guest": 66}, "lowest_empty_orbital": {"eV": 7.12, "percent_on_the_guest": 2}}, "-2": {"nearest_atoms_Å": {"B": [2.2, 2.25, 2.25, 2.26, 2.26, 2.3], "N": [2.29, 2.29, 2.29, 2.3, 2.31]}, "largest_move_of_a_host_atom_Å": 1.01, "the_cell's_moment_μB": 0, "highest_filled_orbital": {"eV": 3.28, "percent_on_the_guest": 62}, "lowest_empty_orbital": {"eV": 7.15, "percent_on_the_guest": 1}}}}}, "structure": {"host": {"relaxed_in": "r²SCAN+rVV10", "relaxed_by": "our DFT code", "cell": {"a": 2.501, "c": 6.529}, "sites": [["B", "2c", "1/3", "2/3", 0.25], ["N", "2d", "1/3", "2/3", 0.75]], "starting_structure": "a measured one from the Crystallography Open Database"}, "defect_in_r²SCAN+rVV10": {"supercell_vectors_Å": [[3.751, -6.497, 6.529], [-7.502, 0.0, 6.529], [-5.001, -8.662, 0.0]], "the_16_nearest_atoms_from_the_guest_by_charge_Å": {"+2": [["N", 0.0, 1.44, -1.78], ["N", 0.01, -1.43, 1.78], ["N", -1.24, -0.71, -1.79], ["N", 1.25, 0.71, 1.79], ["N", -1.24, 0.72, 1.82], ["N", 1.25, -0.72, -1.81], ["B", 0.01, -1.49, -1.87], ["B", 0.0, 1.49, 1.87], ["B", -1.29, -0.74, 1.87], ["B", 1.3, 0.74, -1.87], ["B", -1.29, 0.75, -1.93], ["B", 1.3, -0.75, 1.93], ["B", 0.01, -2.92, 1.68], ["B", 0.0, 2.92, -1.68], ["B", -2.52, -1.46, -1.69], ["B", -2.52, 1.46, 1.7]], "+1": [["N", 1.24, -0.72, -1.77], ["N", 1.25, 0.72, 1.78], ["N", -0.01, 1.44, -1.78], ["N", 0.0, -1.44, 1.78], ["N", -1.25, 0.72, 1.77], ["N", -1.25, -0.72, -1.78], ["B", 1.28, 0.74, -1.79], ["B", 0.0, 1.48, 1.8], ["B", -1.29, -0.74, 1.79], ["B", -0.01, -1.48, -1.8], ["B", 1.29, -0.74, 1.8], ["B", -1.29, 0.74, -1.8], ["B", 2.51, -1.45, -1.68], ["B", -0.01, 2.91, -1.68], ["B", -2.52, 1.45, 1.68], ["B", 0.0, -2.91, 1.68]], "0": [["B", 1.28, -0.73, 1.79], ["B", 0.0, -1.47, -1.79], ["B", -1.28, -0.73, 1.79], ["B", 1.28, 0.74, -1.79], ["B", 0.0, 1.48, 1.79], ["B", -1.28, 0.74, -1.79], ["N", 1.25, -0.72, -1.83], ["N", 0.0, -1.44, 1.83], ["N", -1.25, -0.72, -1.84], ["N", 1.25, 0.73, 1.83], ["N", -1.25, 0.73, 1.83], ["N", 0.0, 1.45, -1.83], ["B", 0.0, -2.89, 1.69], ["B", 2.51, -1.44, -1.69], ["B", -2.51, 1.45, 1.69], ["B", -2.51, -1.44, -1.7]], "-2": [["B", -1.37, -0.8, 1.57], ["B", -1.33, 0.49, -1.76], ["B", -0.23, -1.41, -1.76], ["B", 1.18, -0.8, 1.81], ["B", -0.1, 1.41, 1.83], ["N", -0.09, 1.36, -1.87], ["N", 1.14, -0.77, -1.86], ["N", -0.09, -1.5, 1.77], ["N", -1.34, 0.66, 1.78], ["B", 1.19, 0.68, -1.88], ["N", 1.16, 0.66, 1.95], ["N", -1.41, -0.82, -2.63], ["B", -0.1, 2.79, -1.67], ["B", 2.38, -1.49, -1.66], ["B", 2.4, 1.38, 1.75], ["N", 2.44, 1.4, -1.8]]}}}, "notes": {"on all the methods": ["Charges from +4 to −2 were calculated, in a supercell of 96 atoms whose images lie 9.9 Å apart. There, at one mean-value k-point, away from Γ, VASP relaxed 76 defect structures with PBEsol, and then, with r²SCAN+rVV10, the best at each charge that the defect held. A relaxation stops, often at its first step in the second functional, once it is predicted to gain under 4 meV more in the first or 8 meV in the second (16 after its first step), and that gain is counted. One that runs out of steps may have up to 50 meV left. The size correction (after Kumagai and Oba) uses a static permittivity of 3.2 to 6.3 by axis. Of the structures in PBEsol, 52 began from random places, at charges of +2, +1, 0, −1 and −2. Where PBEsol left other forms near the best there, the lowest few were relaxed in r²SCAN+rVV10 too. Last, seven in PBEsol began from the best structure of a nearby charge. That stage found no clearly lower state that is counted. Afterwards the best structure was relaxed again in r²SCAN+rVV10 with another net moment: 3 μB at +3. Such starting structures were picked by the spins that a hybrid or a second code had found in a first pass, by close d orbitals, or by the next charge's new spin. That gave a lower state, in the first supercell by 0.69 eV at +3 (from 1 to 3 μB).", "Only its likeliest places and some random ones were calculated, so a lower one may have been missed.", "A guest that takes a host atom's site, and leaves that atom between the others, can count as this defect too, but the search often misses such forms. The values aren't compared with those of the two as separate defects, which may cost less.", "Only the nearest neighbours are listed, so longer bonds may be left out.", "Every value leaves out spin–orbit coupling, which in r²SCAN+rVV10 hardly changes the host's gap.", "The host was relaxed with its symmetry kept. On a coarser k-mesh that both codes took, VASP's gap with the supercell's PAW files differs from our DFT code's in HSE06 by −0.008 eV (−0.1%), and in DD-RSH-CAM by −0.008 eV (−0.1%).", "DD-RSH-CAM's share of exact exchange comes from the electronic permittivity in r²SCAN, and wasn't made self-consistent. Fitted to the screening in the random-phase approximation on r²SCAN's bands, its inverse range is 1.42 Å⁻¹.", "The search can still miss a lower structure. In 91 settled defects of a random sample, twelve further random starting structures at each charge that they held lowered the least energy at some Fermi level by over 0.1 eV in 11, in r²SCAN's first supercell. The median of those falls was 0.4 eV (17% of the gap), and the largest 1.9 eV. Counting unstable charges too, 27 of 424 states fell by over 0.1 eV. This record's values include no such further random structures.", "To scale any error here, 0.1 eV is 1.8% of this crystal's gap in HSE06. The tests and other runs of ours that the methods' notes cite mostly used earlier builds of the programs."], "on r²SCAN+rVV10": ["Aligned by the mean electrostatic potential, HSE06's valence-band top lies 0.55 eV below r²SCAN+rVV10's, and its conduction-band bottom 0.21 eV above r²SCAN+rVV10's, whose gap is 4.76 eV with the supercell's settings. Unless it is said below, a deep level stays put while those edges move, so its depth changes by that edge's shift.", "With r²SCAN+rVV10, VASP also relaxed the states that are stable or nearly so in a larger supercell, of 200 atoms whose images lie 12.5 Å apart, and corrected them likewise. That changed their energies by −0.07 eV at +3, −0.01 eV at +2, −0.04 eV at +1, −0.07 eV at 0, −0.12 eV at −1 and −0.16 eV at −2. The results include those changes, while the structures and the relaxation that follows a capture are the first cell's. Any other charge takes the change of the nearest one that was repeated. Counting from the valence-band top, the first cell alone gave (+2/+1) at 1.16 eV; (+1/0) at 2.74 eV; (0/−2) at 5.43 eV.", "The level (0/−2) takes more than one electron at once (negative U), and there the charge −1 lies 0.11 eV higher.", "At a charge of +2, with two unpaired electrons and 92% of the atoms' spin on one Mo, it has 6 N at 2.29 to 2.32 Å and 6 B at 2.39 to 2.45 Å. At a charge of +1, with one unpaired electron and 90% of the atoms' spin on one Mo, it has 6 N at 2.29 Å and 6 B at 2.33 Å. At a charge of 0, it has 6 B at 2.32 Å and 6 N at 2.34 Å. At a charge of −2, it has 6 B at 2.23 to 2.32 Å and 5 N at 2.31 to 2.36 Å, and one N atom has moved 1.0 Å away from it.", "At a charge of +1 the defect can capture an electron from the conduction-band bottom, which frees 2.80 eV. The atoms then move, by 0.6 amu^½ Å in mass-weighted distance, and give 0.28 eV to phonons, so the emission peaks at 2.52 eV. Of that relaxation, 0.13 eV is the correction for the cell's size, mostly for the ions' polarisation beyond it. The motion and its forces are only those within the cell. By the forces that set off that motion, the phonons' mean energy is 129 meV, and so the Huang–Rhys factor is 2.2. That makes the band 0.45 eV wide at half its height in the cold, and 0.45 eV at 300 K. The two states' parabolas cross 5.7 eV up, which is the classical barrier to capture without light. Any error in HSE06's gap passes into these energies. Stiff modes rule the phonons' mean energy, so the Huang–Rhys factor is a lower bound. This isn't the light of a transition within Mo's own d or f shells, which wasn't calculated. In our tests of an earlier version of this method in GaN, emission peaks were 0.15 to 0.9 eV too low, or 4 to 26% of its gap.", "Each layer's mean position in its plane was held, since in a supercell one defect can make whole layers slide, as it couldn't in a large crystal. Where Mo has a partly filled d or f shell, its levels are less sure, since r²SCAN misplaces such a shell. That near the conduction-band bottom, and at so high a charge, (0/−2) may not lie in the gap at all, given the error of the correction for the cell's size.", "No formation energy is given at a charge of +4, where the spin that lay lowest in PBEsol had some of its charge in a band, so that the one that was kept may be an excited state.", "The size correction reaches 4.4 eV in the first supercell, so the energy at a charge of +3 and +2 is less sure. The level (0/−2) lies inside r²SCAN's own conduction band, and would leave the gap if it moved with that edge to HSE06's. HSE06 often makes so wide a gap too narrow, by a few tenths of an eV or, in the widest, by over 2 eV, so levels may lie further from one edge or both than is given, and one just inside the true gap may be missed. The edges' error also passes into the formation energies of charged states, and of those with a shallow or localised carrier.", "The chemical potentials rest on energies at 0 K in r²SCAN+rVV10, by our DFT code, of the elements, the host and any competing phases, each relaxed within its symmetry and searched for lower magnetic states in small cells. Those phases were picked from lists of known and predicted crystals by earlier calculations and learned potentials' estimates, so one may have been missed. Unmeasured cells that seem to be only the host with a little of the guest weren't counted."], "on HSE06": ["Our DFT code then relaxed the perfect cell and nine of the defect's structures in HSE06, on the same lattice but without dispersion forces. The perfect cell's atoms hardly moved. The valence-band top is the perfect cell's highest level, moved by HSE06's step from its k-point to the true top, and the gap of 5.5 eV is HSE06's by our DFT code.", "At each structure's end our DFT code searched for a lower electronic state, with the net spin free. The atoms were held in that search, so it can miss a state that is lower only once they have moved. For the states that count it found none more than 0.03 eV lower.", "With r²SCAN+rVV10, VASP also relaxed the states that are stable or nearly so in a larger supercell, of 200 atoms whose images lie 12.5 Å apart, and corrected them likewise. That changed their energies by −0.07 eV at +3, −0.01 eV at +2, −0.04 eV at +1, −0.07 eV at 0, −0.12 eV at −1 and −0.16 eV at −2. HSE06 wasn't run in that cell, and its energies at those charges are given the same changes. Any other charge takes the change of the nearest one that was repeated.", "As the Fermi level rises through the gap, the defect's charge goes from +2 to +1, then 0, then −2. (+2/+1) lies 1.07 eV above the valence-band top and 4.45 eV below the conduction-band bottom. (+1/0) lies 2.74 eV above the valence-band top and 2.77 eV below the conduction-band bottom. (0/−2) lies 5.49 eV above the valence-band top and 0.02 eV below the conduction-band bottom. It takes more than one electron at once (negative U), and there the charge −1 lies 0.20 eV higher.", "Counting from the valence-band top, the study from r²SCAN+rVV10's energies, in the same gap, has (+2/+1) at 1.13 eV; (+1/0) at 2.71 eV; (0/−2) at 5.38 eV.", "At a charge of +2, with two unpaired electrons and 79% of the atoms' spin on one Mo, it has 6 N at 2.25 to 2.29 Å and 6 B at 2.36 to 2.42 Å. At a charge of +1, with one unpaired electron and 84% of the atoms' spin on one Mo, it has 6 N at 2.27 Å and 6 B at 2.31 Å. At a charge of 0, it has 6 B at 2.29 Å and 6 N at 2.29 Å. At a charge of −2, it has 6 B at 2.21 to 2.31 Å and 5 N at 2.31 Å, and one N atom has moved 1.0 Å away from it.", "The defect's own relaxation in HSE06 gained 0.07 eV at +4, 0.03 eV at +3, 0.05 eV at +2, 0.02 eV at +1, 0.06 eV at 0, 0.05 eV at −1 and 0.04 eV at −2.", "At a charge of +1 the defect can capture an electron from the conduction-band bottom, which frees 2.77 eV. The atoms then move, by 0.4 amu^½ Å in mass-weighted distance, and give 0.30 eV to phonons, so the emission peaks at 2.47 eV. Of that relaxation, 0.13 eV is the correction for the cell's size, mostly for the ions' polarisation beyond it. The motion and its forces are only those within the cell. By the forces that set off that motion, the phonons' mean energy is 132 meV, and so the Huang–Rhys factor is 2.3. That makes the band 0.47 eV wide at half its height in the cold, and 0.47 eV at 300 K. The two states' parabolas cross 5.1 eV up, which is the classical barrier to capture without light. Any error in HSE06's gap passes into these energies. Stiff modes rule the phonons' mean energy, so the Huang–Rhys factor is a lower bound. This isn't the light of a transition within Mo's own d or f shells, which wasn't calculated. This hybrid's light, as it's calculated here, wasn't checked against measurement.", "Each layer's mean position in its plane was held, since in a supercell one defect can make whole layers slide, as it couldn't in a large crystal. Where Mo has a partly filled d or f shell, its levels are less sure, since its starting structures and spins come from semilocal functionals, and a hybrid too can misplace such a shell. That near the conduction-band bottom, and at so high a charge, (0/−2) may not lie in the gap at all, given the error of the correction for the cell's size.", "HSE06 often makes so wide a gap too narrow, by a few tenths of an eV or, in the widest, by over 2 eV, so levels may lie further from one edge or both than is given, and one just inside the true gap may be missed."], "on DD-RSH-CAM": ["Our DFT code then relaxed the perfect cell and nine of the defect's structures in DD-RSH-CAM, on the same lattice but without dispersion forces. The perfect cell's atoms hardly moved. The valence-band top is the perfect cell's highest level, moved by DD-RSH-CAM's step from its k-point to the true top, and the gap of 6.7 eV is DD-RSH-CAM's by our DFT code. DD-RSH-CAM's share of exact exchange falls from 100% at short range to 26% at long range, which is the inverse of the crystal's electronic permittivity, and is half way between at 0.3 Å.", "At each structure's end our DFT code searched for a lower electronic state, with the net spin free. The atoms were held in that search, so it can miss a state that is lower only once they have moved. For the states that count it found none more than 0.03 eV lower.", "With r²SCAN+rVV10, VASP also relaxed the states that are stable or nearly so in a larger supercell, of 200 atoms whose images lie 12.5 Å apart, and corrected them likewise. That changed their energies by −0.07 eV at +3, −0.01 eV at +2, −0.04 eV at +1, −0.07 eV at 0, −0.12 eV at −1 and −0.16 eV at −2. DD-RSH-CAM wasn't run in that cell, and its energies at those charges are given the same changes. Any other charge takes the change of the nearest one that was repeated.", "As the Fermi level rises through the gap, the defect's charge goes from +3 to +2, then +1, then 0, then −2. (+3/+2) lies 0.49 eV above the valence-band top and 6.24 eV below the conduction-band bottom. (+2/+1) lies 1.85 eV above the valence-band top and 4.88 eV below the conduction-band bottom. (+1/0) lies 3.51 eV above the valence-band top and 3.22 eV below the conduction-band bottom. (0/−2) lies 6.41 eV above the valence-band top and 0.32 eV below the conduction-band bottom. It takes more than one electron at once (negative U), and there the charge −1 lies 0.20 eV higher.", "Counting from the valence-band top, the study from r²SCAN+rVV10's energies, in HSE06's gap of 5.5 eV, has (+2/+1) at 1.13 eV; (+1/0) at 2.71 eV; (0/−2) at 5.38 eV. That puts (+2/+1) 4.38 eV, (+1/0) 2.80 eV and (0/−2) 0.13 eV below HSE06's conduction-band bottom.", "At a charge of +3, with three unpaired electrons and 83% of the atoms' spin on one Mo, it has 6 N at 2.25 Å and 6 B at 2.42 Å. At a charge of +2, with two unpaired electrons and 81% of the atoms' spin on one Mo, it has 6 N at 2.25 to 2.29 Å and 6 B at 2.36 to 2.42 Å. At a charge of +1, with one unpaired electron and 86% of the atoms' spin on one Mo, it has 6 N at 2.28 Å and 6 B at 2.32 Å. At a charge of 0, it has 6 B at 2.29 Å and 6 N at 2.29 Å. At a charge of −2, it has 6 B at 2.20 to 2.30 Å and 5 N at 2.30 Å, and one N atom has moved 1.0 Å away from it.", "The defect's own relaxation in DD-RSH-CAM gained 0.10 eV at +4, 0.05 eV at +3, 0.06 eV at +2, 0.02 eV at +1, 0.08 eV at 0, 0.08 eV at −1 and 0.07 eV at −2.", "At a charge of 0 the defect can capture a hole from the valence-band top, which frees 3.51 eV. The atoms then move, by 0.4 amu^½ Å in mass-weighted distance, and give 0.31 eV to phonons, so the emission peaks at 3.20 eV. Of that relaxation, 0.14 eV is the correction for the cell's size, mostly for the ions' polarisation beyond it. The motion and its forces are only those within the cell. By the forces that set off that motion, the phonons' mean energy is 139 meV, and so the Huang–Rhys factor is 2.2. That makes the band 0.49 eV wide at half its height in the cold, and 0.49 eV at 300 K. The two states' parabolas cross 8.2 eV up, which is the classical barrier to capture without light. Any error in DD-RSH-CAM's gap passes into these energies. Stiff modes rule the phonons' mean energy, so the Huang–Rhys factor is a lower bound. This isn't the light of a transition within Mo's own d or f shells, which wasn't calculated. This hybrid's light, as it's calculated here, wasn't checked against measurement.", "Each layer's mean position in its plane was held, since in a supercell one defect can make whole layers slide, as it couldn't in a large crystal. Where Mo has a partly filled d or f shell, its levels are less sure, since its starting structures and spins come from semilocal functionals, and a hybrid too can misplace such a shell."]}, "run_times": ["HSE06 single point, with a search for lower states, in our DFT code (96 atoms): 127 s on 8 vCPUs (AMD EPYC).", "HSE06 relaxation, with a search for lower states, in our DFT code, 2 runs (96 to 97 atoms): 59 to 358 s each on 8 vCPUs (AMD EPYC).", "HSE06 band edges of the host in our DFT code (4 atoms): 4 s on 16 vCPUs (AMD EPYC).", "HSE06 relaxation, with a search for lower states, in our DFT code, 8 runs (97 atoms): 14 to 32 s each on one H200.", "DD-RSH-CAM single point, with a search for lower states, in our DFT code (96 atoms): 214 s on 8 vCPUs (AMD EPYC).", "DD-RSH-CAM relaxation, with a search for lower states, in our DFT code, 2 runs (96 to 97 atoms): 92 to 550 s each on 8 vCPUs (AMD EPYC).", "DD-RSH-CAM band edges of the host in our DFT code (4 atoms): 5 s on 16 vCPUs (AMD EPYC).", "DD-RSH-CAM relaxation, with a search for lower states, in our DFT code, 8 runs (97 atoms): 24 to 57 s each on one H200.", "HSE06 single point, with a search for lower states, in our DFT code (97 atoms): 9 s on one H200.", "DD-RSH-CAM single point, with a search for lower states, in our DFT code (97 atoms): 23 s on one H200.", "HSE06 single point of a reference in our DFT code (1 atoms): 58 s on 8 vCPUs (Intel Xeon).", "r²SCAN+rVV10 single point, with a search for lower states, in our DFT code, 5 runs (96 to 97 atoms): 48 to 126 s each on 8 vCPUs (AMD EPYC).", "r²SCAN+rVV10 single point of a reference in our DFT code (1 atoms): 8 s on 8 vCPUs (AMD EPYC).", "G₀W₀ of the host in our DFT code (4 atoms): 4 s on 32 vCPUs (AMD EPYC).", "G₀W₀ of a doped supercell in our DFT code, 2 runs (97 atoms): 39 s each on 16 vCPUs (AMD EPYC)."]}